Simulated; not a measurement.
{"formula": "Ta2NiRh", "space_group": "P4mm", "property": "Bader charges", "method": {"name": "r²SCAN, with Bader's analysis of the density", "program": "our DFT code", "known_error": "In our tests on over 100 crystals, our DFT code's and VASP's mean charges of an element differed by 0.01 e in the median, and by about 0.3 e at most, in perchlorates, where our DFT code's match a calculation with all the electrons."}, "notes": ["A Bader charge is not an oxidation state: in a salt it's usually smaller, and in an alloy it also counts how the atoms share the space.", "Our own script averages the atoms' charges, and gives any maximum of the density on a bond between two like atoms of a non-metal or metalloid to those atoms.", "Electrons between the atoms, as in an electride, count as an atom's unless the density has a maximum there.", "The values leave out spin–orbit coupling."], "values": {"mean_charges_e": {"Ta": 0.78, "Ni": -0.61, "Rh": -0.95}, "mean_basin_volumes_Å3": {"Ta": 15.0, "Ni": 13.1, "Rh": 17.3}}, "structure": {"cell": {"a": 3.179, "c": 5.971}, "sites": [["Ta", "1a", 0, 0, 0], ["Ta", "1b", 0.5, 0.5, 0.3076], ["Ni", "1a", 0, 0, 0.5104], ["Rh", "1b", 0.5, 0.5, 0.7647]], "relaxed_in": "r²SCAN", "starting_structure": "a calculated one from the Alexandria database"}, "ground_state": {"method": "r²SCAN", "program": "our DFT code", "energy_above_hull_meV_per_atom": 31, "magnetic_order": "none"}, "run_times": {"this_property": ["Our DFT code, r²SCAN single point with Bader charges (4 atoms, 3,468 k-points): 36 s on 4 vCPUs (AMD EPYC)."]}}